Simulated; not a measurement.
{"formula": "CoGa2Al6", "space_group": "P-62m", "property": "optical response and colour of a metal", "method": {"name": "r²SCAN", "program": "dft", "known_error": "In our tests on 21 metals, its reflectance near 633 nm missed the measured one by 4 percentage points in the median, but by 19 to 28 in copper, TiN and AuAl₂, and in an earlier test by 38 in VN."}, "notes": ["The spectrum is that of independent particles, without local fields or spin–orbit coupling. The free electrons' damping isn't calculated, but taken as 0.1 eV. The transitions between bands are smeared by 0.1 eV, and their lifetimes, which would smooth peaks and dips, are left out.", "A reflectance is a flat surface's at normal incidence, and the colour is that of its mirror reflection in daylight. They and ε are means over polarisations. The film is free-standing and has that mean ε, and the sunlight is AM1.5G. The sphere is far smaller than the wavelength, and a value for a range is a mean over photon energy.", "The lowest plasmon is taken as the first energy at which ε₁ rises through zero with an ε₂ under 2, or under 5 if that zero is sharp. The strongest peak of energy loss can lie far higher. Over 8 eV ε₁ often grazes zero, so the plasmon can be many eV wide, and another zero could have counted. Its energy hasn't been tested against measurement.", "The remaining notes are on the crystal's structure and ground state.", "r²SCAN puts the magnetic metals Cr, Fe and Co too low in energy beside many of their compounds, so one that has been made can seem unstable, most of all where that element is among its competing phases."], "values": {"unscreened_plasma_energy_of_free_electrons_eV": 6.45, "least_unscreened_plasma_energy_over_polarisations_eV": 4.93, "polarisation_of_plasmon_and_onset": "along c", "lowest_plasmon_eV": 16.39, "interband_onset_eV": null, "reflectance_percent": {"450 nm": 71, "550 nm": 67, "633 nm": 69, "650 nm": 70}, "permittivity_at_633_nm": {"ε1": -4.7, "ε2": 47}, "interband_ε2": {"0.5 eV": 38, "0.75 eV": 29, "1 eV": 35, "1.25 eV": 24, "1.5 eV": 30, "2 eV": 44, "3 eV": 31, "5 eV": 4.4}, "plasmonic_quality_−ε1/ε2_at_633_nm": 0.1, "colour_CIELAB": {"L*": 86, "a*": 2, "b*": -3, "C*": 4}, "sunlight_absorbed_by_an_opaque_piece_percent": 32, "daylight_through_a_10_nm_film_percent": 9, "width_of_hyperbolic_range_eV": 0.0, "absorption_of_a_small_sphere_in_water_um2_per_um3": {"400 to 700 nm": 6.0, "700 to 1350 nm": 2.8}, "mean_interband_ε2_from_800_to_2500_nm": 30}, "structure": {"cell": {"a": 6.789, "c": 3.526}, "sites": [["Co", "1a", 0, 0, 0], ["Ga", "2d", "1/3", "2/3", 0.5], ["Al", "3f", 0.3628, 0, 0], ["Al", "3g", 0.755, 0, 0.5]], "relaxed_in": "r²SCAN", "starting_structure": "a calculated one from the Alexandria database"}, "ground_state": {"method": "r²SCAN", "program": "dft", "energy_above_hull_meV_per_atom": 54, "magnetic_order": "none"}, "notes_on_the_results": {"notes": ["The free electrons' plasma energy is 6.45 eV (4.9 across c and 8.7 along c). The plasmon is given for light polarised along c, where the crystal conducts best. With the transitions between bands, the lowest plasmon lies at 16.39 eV, where that polarisation's ε₁ rises through zero and ε₂, with the free electrons' part, is 0.20.", "Up to 8 eV, the mean ε₂ of the transitions between bands has a local peak of 57 at 1.8 eV. For light polarised along c, the ε₂ of the transitions between bands is already over 1 at 0.3 eV, the lowest energy that is looked at, so no onset is given. A clear window, in which it stays under 1 just above the plasmon, is looked for only where the plasmon lies under 5 eV.", "At 633 nm, by axis, ε is 3.5 + 53i across c and −21 + 35i along c. Depending on the polarisation, it reflects 67% across c and 74% along c, a contrast of 7 points.", "Between 0.5 and 5 eV, a small sphere of it in water absorbs with its most prominent peak at 1.24 eV, where its cross-section for each volume is 3.8 μm² per μm³ and ε is 9.4 + 23i for the polarisation that absorbs most. By 5 eV that cross-section has risen further, to 45. The sphere's plasmon needs ε₁ near −3.5 and a small ε₂.", "From 0.86 eV to 2.34 eV, ε₁ is negative for one polarisation and positive for another. But to count as hyperbolic it has to be larger in size than ε₂ in both, and no such range is 0.05 eV wide. Within that stretch it comes nearest at 1.29 eV, where ε is 15 + 21i across c and −21 + 32i along c."]}, "run_times": {"this_property": ["r²SCAN single point with independent-particle optics (9 atoms, 588 k-points, 48 empty bands): 8.4 min on 4 vCPUs (AMD EPYC)."]}}